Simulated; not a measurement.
{"formula": "Cs2Ag2PdBr6", "space_group": "C2/m", "property": "refractive index and optical absorption", "method": {"name": "r²SCAN+rVV10 by independent particles, moved to HSE06's gap, without excitons, local fields, phonons or spin–orbit coupling", "program": "dft", "known_error": "In our tests on 54 crystals with direct gaps over 1.2 eV, it missed the refractive index measured below the gap by 3% on average, while Abbe numbers were about a quarter too high, and absorption near the edge was often only half the measured."}, "notes": ["The onsets share the error of HSE06's gap. In our tests on nine compounds of Pd, Pt or Ir without moments, none an oxide, fluoride or chloride, HSE06 missed the measured gap by 0.3 eV on average, either way.", "Coordinates of k are in the reciprocal axes of the conventional cell.", "The remaining notes are on the crystal's structure and ground state.", "r²SCAN+rVV10 puts Cu's and Ag's filled d levels too high, so such a compound's gap is typically 1 to 2 eV too narrow, and can close."], "values": {"refractive_index_at_long_wavelengths": 2.01, "electronic_permittivity": 4.04, "refractive_index_at_589_nm": 2.14, "refractive_index_at_589_nm_by_polarisation": {"at 37° from a": 1.9, "at 45° from c": 2.24, "along b": 2.24}, "birefringence_at_long_wavelengths": 0.234, "birefringence_at_589_nm": 0.343, "abbe_number": null, "onset_of_direct_absorption_at_1_per_μm_eV": 2.7, "onset_above_band_gap_eV": 0.32, "onset_of_direct_absorption_at_10_per_μm_eV": 2.93, "direct_absorption_at_589_nm_per_μm": 0, "efficiency_of_an_ideal_solar_cell_0.5_μm_thick_by_direct_absorption_percent": 7.7}, "structure": {"cell": {"a": 15.837, "b": 7.481, "c": 5.949, "beta": 97.45}, "sites": [["Cs", "4i", 0.1932, 0, 0.7413], ["Ag", "4i", 0.4736, 0, 0.2444], ["Pd", "2a", 0, 0, 0], ["Br", "4i", 0.315, 0, 0.2838], ["Br", "8j", 0.0816, 0.2279, 0.2305]], "relaxed_in": "r²SCAN+rVV10", "starting_structure": "a calculated one from the Alexandria database"}, "ground_state": {"method": "r²SCAN+rVV10", "program": "dft", "energy_above_hull_meV_per_atom": 22, "magnetic_order": "none"}, "notes_on_the_results": {"notes": ["Every transition is moved up by 0.99 eV, which makes the least direct gap 2.62 eV, as in HSE06. The band gap in HSE06 is 2.38 eV, and without phonons nothing is absorbed between the two.", "The transition across r²SCAN+rVV10's least direct gap, at the zone-boundary point k = (0.5, 0.5, −0.5), is forbidden or nearly so: its Kane energy 2|p|²/m is under 0.01 eV. No transition at that point up to 3.0 eV higher has a mean Kane energy of 1 eV.", "Some polarisation reaches 1 per μm at 2.67 eV, and at 2.92 eV all of them do, a spread of 0.26 eV. The first polarisation lies at 36° from c and the last at 31° from a, 87° apart.", "Up to 10 eV, the mean ε₂, smoothed by 0.1 eV, has peaks of 3.4 at 3.5 eV, 1.5 at 4.4 eV, 2.4 at 5.0 eV and 2.5 at 6.0 eV.", "The mean index rises by 0.1603 from 656 to 486 nm, for an Abbe number of 7.1, which doesn't count, since the crystal absorbs at or near those wavelengths.", "Sunlight (AM1.5G) offers 7.7 mA/cm² above the band gap of 2.38 eV, of which a film 500 nm thick on a mirror, with no reflection at its front, absorbs 4.1 by direct transitions. With only the radiative loss of a perfect absorber with that gap, a film's efficiency would be 7.7%."]}, "run_times": {"this_property": ["HSE06 single point with band energies (11 atoms, 48 k-points, bands at 4 k-points): 43 s on 16 vCPUs (Intel Xeon).", "r²SCAN+rVV10 single point with independent-particle optics (11 atoms, 60 k-points, 124 bands, k·p interpolation between the k-points): 35 s on 4 vCPUs (AMD EPYC).", "r²SCAN+rVV10 single point with independent-particle optics (11 atoms, 60 k-points, 1 k-point for the optics, 27 empty bands): 23 s on 4 vCPUs (AMD EPYC).", "Together these used 15 vCPU-minutes."]}}